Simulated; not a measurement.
{"fragment": "CH3OH", "formula": "CH4O", "covered_by": "F*, 8 in the cell, or 7.1 a nm²", "face": "Mo(110)", "about": "Part of a network of reactions for the thermal atomic layer deposition of Mo on itself. The slab was cut from the crystal at rev-vdW-DF2's lattice (a = 3.149 Å), and is 6.7 Å thick, with its lowest 50% of atoms held. In rev-vdW-DF2's tests of this slab with Cl, CO and an adatom, a finer k-mesh than the energies' moved an energy of adsorption by up to 0.03 eV (1.5%), a wider cell (where the site was the same) by 0.02 eV (0.8%), and more held layers by 0.02 eV (0.9%), where the percentages are of those energies' mean size. ", "method": "Plane-wave PAW DFT in our DFT code. rev-vdW-DF2 made the structures and vibrations, from starts that learned potentials proposed, and r²SCAN+rVV10, optB88-vdW and RPBE are single points on those structures. optB88-vdW is close kin to rev-vdW-DF2, so their agreement shows little. RPBE has no dispersion, so it binds large fragments too weakly, to the slab and to each other. A star marks what is adsorbed. Energies are electronic, with no zero-point energy unless they say so. PET-MAD ran with D3 dispersion. The slab is Mo64, with its lowest 32 atoms held, in a cell of 1.12 nm² by 25 Å, with a dipole correction. Its k-mesh is 2×2 shifted for structures and 3×3 for energies, which are extrapolated from a Gaussian smearing of 0.2 eV. Each energy had a search for lower electronic states. rev-vdW-DF2's also tested for a magnet, and the other methods have spin only where it found one. In a bond or a structure the slab's atoms are marked (s) and the layer's (l), and z is from the slab's highest atom under the layer alone. Atoms count as bonded within 1.22 times the sum of their covalent radii plus 0.1 Å, and hollows of different stacking aren't told apart. Wavenumbers are with the slab held still, so by the reduced mass the stretch of a bond to one of its atoms is too low, by up to about half where that atom is much the lighter. The layer is held still too, so the stretch of a heavy atom's bond to one of its light atoms can be several times too low. The layer's copies are spectators, and whatever the equation names is added to them. Every structure has that same count, which stay whole on the slab but are arranged anew, and its energy is taken against the layer alone, as its own search arranged it, which needn't be the lowest way. What is added can squeeze the spectators into the rest of a small cell, which can cost more than on a wide face at this coverage. Only a metal atom that is added, bare or in a complex, may bond to spectators, and not if one of its ligands is their like. Any other bond to one counts as another species, and so as another step. Whether such a layer would form, or last at a process's temperature, isn't tested here.", "the_layer_alone_in_rev-vdW-DF2": {"copies_by_their_bonds": {"F to 2 Mo": 8}}, "known_errors": ["Against 9 binding energies of H, O and small molecules on Ru, Rh and Ir, derived from measurements, the mean absolute error was 0.33 eV (29% of the mean size) in rev-vdW-DF2, 0.49 (43%) in r²SCAN+rVV10, 0.33 (29%) in optB88-vdW and 0.29 (25%) in RPBE. In rev-vdW-DF2, all of them were too strong. RPBE's error is mostly that of NH₃ and two alkanes, which it binds too weakly or not at all. In rev-vdW-DF2, 7 differences between them of over 0.2 eV (0.61 on average) were 25% off, and 100% had the right sign. So rev-vdW-DF2 missed our pass mark (0.2 eV and 25%, with differences under 50% off and 85% right in sign). Trends between faces are barely tested. No measured case had a halogen, a precursor or a large ligand, or was on Mo or a compound.", "That check is of clean faces. Among spectators only two values were checked, water's binding among O on Ru and CO's barrier to burning among O on Rh (with 0.44 of a layer, against the measured 0.5), and the mean absolute error was 0.18 eV (20% of the mean size) in rev-vdW-DF2, 0.33 (37%) in r²SCAN+rVV10, 0.18 (21%) in optB88-vdW and 0.27 (30%) in RPBE. These are too few for a pass.", "A lower arrangement may exist. A fragment that is no step's reactant has seldom had such a start.", "Of 161 random states and tops on covered faces, a search twice as long from another seed found one lower by over 0.1 eV for 29 (18%), by 1.12 eV at most, and only a higher one for 25. It found one for 1 of the 2 that had none.", "In 14 random cases with no spin in the narrower cells, VASP's r²SCAN+rVV10 gave the saddles' heights over their two ends within 0.008 eV of this program's on average (1.0% of their mean size), and 0.04 eV at worst."], "search": "The learned potential PET-MAD relaxed 56 starts, and then 32 changes to the lowest. Another learned potential relaxed the lowest again. DFT relaxed 5 of the proposed structures.", "reaction": "CH3OH(g) → CH3OH*", "its_energy_eV": {"covered": {"rev-vdW-DF2": -0.93, "r²SCAN+rVV10": -1.11, "optB88-vdW": -0.98, "RPBE": -0.11, "range": "1.00 eV, 128% of their mean size (0.18 eV without RPBE)", "signs": "agree"}, "clean": {"rev-vdW-DF2": -0.84, "r²SCAN+rVV10": -0.96, "optB88-vdW": -0.87, "RPBE": -0.27}}, "rise_from_the_clean_face_eV": {"rev-vdW-DF2": -0.09, "r²SCAN+rVV10": -0.15, "optB88-vdW": -0.11, "RPBE": 0.16, "range": "0.31 eV, 243% of their mean size (0.06 eV without RPBE)", "signs": "differ, but only by RPBE's"}, "in_rev-vdW-DF2": {"bonded": "O to 2 Mo", "bonded_on_the_clean_face": "O to 1 Mo", "bonds_to_the_slab_Å": {"O5–Mo(s)": [2.31, 2.38]}, "own_bonds_Å": {"C1–H2": 1.1, "C1–H3": 1.1, "C1–H4": 1.09, "C1–O5": 1.46, "O5–H6": 1.0}, "bader_charge_e": 0.1, "bader_charges_e": {"C1": 0.42, "H2": 0.05, "H3": 0.06, "H4": 0.07, "O5": -1.13, "H6": 0.63}, "work_function_eV": {"the_layer_alone": 5.54, "with_it": 4.67}, "wavenumbers_cm-1": "103 135 169 199 262 348 807 923 1106 1130 1349 1415 1435 1439 2969 3058 3084 3160", "to_the_nearest_spectators_Å": ["H6–F(l) 1.60", "H4–F(l) 2.57", "O5–F(l) 2.65"], "structure_Å": "C1 0.00 0.00 3.22; H2 0.79 0.31 3.91; H3 -1.00 0.14 3.65; H4 0.15 -1.04 2.93; O5 0.09 0.81 2.01; H6 -0.15 1.76 2.20; Mo(s) -1.08 0.44 0.05; Mo(s) 1.47 0.56 0.09; F(l) -0.59 3.20 1.65; F(l) 0.29 -3.23 1.59; F(l) 2.21 -0.73 1.62"}, "run_times": ["a search for a fragment's layers with the learned potential PET-MAD (90 atoms): 5,253 s on 16 vCPUs (AMD EPYC).", "anneals by molecular dynamics, and relaxations with a learned potential, and not DFT (72 atoms): 98 s on one shared H100.", "relaxations with a learned potential, and not DFT, 2 runs (72 to 78 atoms): 1 to 3 s each on one shared H100.", "rev-vdW-DF2 relaxation of a slab in our DFT code, 9 runs (72 to 78 atoms): 40 to 332 s each on 16 vCPUs (AMD EPYC, Intel Xeon).", "rev-vdW-DF2 single point on a slab in our DFT code, with a search for lower electronic states, 5 runs (72 to 78 atoms): 29 to 893 s each on 16 vCPUs (AMD EPYC, Intel Xeon).", "a search for a fragment's poses with the learned potential PET-MAD (70 atoms): 112 s on 16 vCPUs (AMD EPYC).", "a search for a fragment's poses among spectators with the learned potential PET-MAD (78 atoms): 224 s on 16 vCPUs (Intel Xeon).", "r²SCAN+rVV10 single point on a slab in our DFT code, with a search for lower electronic states, 2 runs (72 to 78 atoms): 157 to 162 s each on 16 vCPUs (AMD EPYC).", "optB88-vdW single point on a slab in our DFT code, with a search for lower electronic states, 2 runs (72 to 78 atoms): 53 to 79 s each on 16 vCPUs (AMD EPYC, Intel Xeon).", "RPBE single point on a slab in our DFT code, with a search for lower electronic states, 2 runs (72 to 78 atoms): 105 to 140 s each on 16 vCPUs (Intel Xeon).", "rev-vdW-DF2 force constants of an adsorbate by finite differences in our DFT code (78 atoms): 745 s on 16 vCPUs (AMD EPYC)."]}